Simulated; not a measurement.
{"formula": "HfGe", "space_group": "Fm-3m", "property": "surface energy and work function", "of": {"face": "(1 1 1)", "termination": "half a plane of Hf, with Ge at 1.56 Å beneath it as cut"}, "method": {"name": "r²SCAN on a slab", "program": "dft", "known_error": "In our r²SCAN tests, work functions were 0.2 eV too low on average and up to 0.7 (37 faces of 16 crystals), and five elements' mean surface energies within 21% of measurement; compounds' are untested."}, "notes": ["The surface stress is rough: in our test on one face of a metal, it went from 0.8 to 1.9 N/m with the mesh and the thickness.", "The cut leaves half of one plane on each side, and a face that ends in a whole plane can have very different values.", "The cut breaks 23.6 Hf–Ge (2.71 Å) bonds per nm², for the two new faces together.", "The slab is bare and stoichiometric. A learned potential (PET-OMat) chose its cut and starting positions, from which r²SCAN relaxed it. A reconstruction may have been missed, and no other thickness was tried.", "The values leave out spin–orbit coupling."], "values": {"surface_energy_J_per_m2": 2.39, "work_function_eV": 2.94, "tensile_surface_stress_averaged_over_directions_N_per_m": -0.2, "outer_atoms_move_out_from_slab_middle_A": {"Hf": -0.6}}, "structure": {"cell": {"a": 5.417}, "sites": [["Hf", "4a", 0, 0, 0], ["Ge", "4b", 0.5, 0.5, 0.5]], "relaxed_in": "r²SCAN", "starting_structure": "a calculated one from the Open Quantum Materials Database", "slab": {"atoms": 20, "thickness_A": 15.6, "surface_cell": {"a": 3.83, "b": 6.63, "gamma": 90.0}}}, "ground_state": {"method": "r²SCAN", "program": "dft", "energy_above_hull_meV_per_atom": 6, "magnetic_order": "none"}, "notes_on_the_results": {"notes": ["Another cut of this face gives 2.45 J/m²."]}, "run_times": {"this_property": ["The learned potential PET-OMat, first guess at the structure, which DFT may not use (2 atoms): 8 s on 4 vCPUs (AMD EPYC).", "The learned potential PET-OMat, screening and relaxations of candidate slabs, 3 runs (at most 112 atoms): from 33 s (1 face) to 47 s (7 faces) on 16 vCPUs (AMD EPYC), summing to 1.9 min.", "r²SCAN relaxation in a fixed cell, 5 runs (cell with vacuum): from 11 s (12 atoms, 100 k-points, 6 steps) to 45 s (20 atoms, 60 k-points, 6 steps) on 16 vCPUs (AMD EPYC), summing to 2.4 min.", "r²SCAN single point, 5 runs: from 34 s (2 atoms, 5,400 k-points) to 80 s (4 atoms, 2,835 k-points) on 4 vCPUs (AMD EPYC), summing to 4.8 min.", "r²SCAN single point, 4 runs (cell with vacuum): from 21 s (16 atoms, 150 k-points) to 51 s (32 atoms, 80 k-points) on 16 vCPUs (AMD EPYC), summing to 2.5 min.", "Together these used 2.2 vCPU-hours.", "These runs were for 5 cuts of its faces together."]}}